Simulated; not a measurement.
{"formula": "LaNiRhSbAs", "space_group": "P4/nmm", "property": "optical response and colour of a metal", "method": {"name": "r²SCAN", "program": "dft", "known_error": "In our tests on 21 metals, its reflectance near 633 nm missed the measured one by 4 percentage points in the median, but by 19 to 28 in copper, TiN and AuAl₂, and in an earlier test by 38 in VN."}, "notes": ["The spectrum is that of independent particles, without local fields or spin–orbit coupling. The free electrons' damping isn't calculated, but taken as 0.1 eV. The transitions between bands are smeared by 0.1 eV, and their lifetimes, which would smooth peaks and dips, are left out.", "A reflectance is a flat surface's at normal incidence, and the colour is that of its mirror reflection in daylight. They and ε are means over polarisations. The film is free-standing and has that mean ε, and the sunlight is AM1.5G. The sphere is far smaller than the wavelength, and a value for a range is a mean over photon energy.", "These are the figures of the magnetic order that is given, and can change much with that order. The plasma energy and colour can be far off if the moments are false. r²SCAN misplaces the f levels of La, so the transitions from or to them are unreliable.", "The lowest plasmon is taken as the first energy at which ε₁ rises through zero with an ε₂ under 2, or under 5 if that zero is sharp. The strongest peak of energy loss can lie far higher. Over 8 eV ε₁ often grazes zero, so the plasmon can be many eV wide, and another zero could have counted. Its energy hasn't been tested against measurement."], "caution": "The crystal's structure or ground state is in some doubt; see the notes after the results.", "values": {"unscreened_plasma_energy_of_free_electrons_eV": 2.85, "least_unscreened_plasma_energy_over_polarisations_eV": 2.11, "polarisation_of_plasmon_and_onset": "across c", "lowest_plasmon_eV": 16.01, "interband_onset_eV": null, "reflectance_percent": {"450 nm": 48, "550 nm": 47, "633 nm": 50, "650 nm": 50}, "permittivity_at_633_nm": {"ε1": 2.5, "ε2": 19}, "interband_ε2": {"0.5 eV": 39, "0.75 eV": 51, "1 eV": 37, "1.25 eV": 25, "1.5 eV": 19, "2 eV": 18, "3 eV": 11, "5 eV": 7.3}, "colour_CIELAB": {"L*": 75, "a*": 2, "b*": 1, "C*": 2}, "sunlight_absorbed_by_an_opaque_piece_percent": 46, "daylight_through_a_10_nm_film_percent": 27, "width_of_hyperbolic_range_eV": 0.0, "absorption_of_a_small_sphere_in_water_um2_per_um3": {"400 to 700 nm": 16, "700 to 1350 nm": 6.2}, "mean_interband_ε2_from_800_to_2500_nm": 35}, "structure": {"origin_choice": 2, "cell": {"a": 4.41, "c": 9.949}, "sites": [["La", "2c", 0.25, 0.25, 0.2683], ["Ni", "2c", 0.25, 0.25, 0.598], ["Rh", "2a", 0.75, 0.25, 0], ["Sb", "2c", 0.25, 0.25, 0.8547], ["As", "2b", 0.75, 0.25, 0.5]], "relaxed_in": "r²SCAN", "starting_structure": "a calculated one from the Open Quantum Materials Database"}, "ground_state": {"method": "r²SCAN", "program": "dft", "energy_above_hull_meV_per_atom": 0, "magnetic_order": "ferromagnetic", "kind_of_order_is_decided_in_this_method": false}, "notes_on_the_results": {"notes": ["The free electrons' plasma energy is 2.85 eV (3.2 across c and 2.1 along c). The plasmon is given for light polarised across c, where the crystal conducts best. That polarisation's ε₁ first rises through zero at 0.71 eV, but with an ε₂ of 46 that is too damped to count as a plasmon. The lowest zero that is sharp, or has little loss, is the plasmon at 16.01 eV.", "Up to 8 eV, the mean ε₂ of the transitions between bands has a local peak of 56 at 0.8 eV. For light polarised across c, the ε₂ of the transitions between bands is already over 1 at 0.3 eV, the lowest energy that is looked at, so no onset is given. A clear window, in which it stays under 1 just above the plasmon, is looked for only where the plasmon lies under 5 eV.", "At 633 nm, depending on the polarisation, it reflects 49% across c and 53% along c, a contrast of 3 points by the unrounded values.", "The absorption of a small sphere of it in water has no strong, clear peak between 0.5 and 5 eV, but rises to 64 μm² per μm³ by 5 eV. The sphere's plasmon needs ε₁ near −3.5 and a small ε₂.", "From 5.17 eV to 5.65 eV, ε₁ is negative for one polarisation and positive for another, and that is the widest of several such stretches. But to count as hyperbolic it has to be larger in size than ε₂ in both, and no such range is 0.05 eV wide. Within that stretch it comes nearest at 5.52 eV, where ε is −0.41 + 7.2i across c and 1.8 + 6.6i along c.", "The remaining notes are on the crystal's structure and ground state.", "The magnetic order is undecided, since the lowest states are too close to rank with confidence. DFT often gives a metal weak moments that the real one lacks, so this one's may not be real."]}, "run_times": {"this_property": ["r²SCAN single point with independent-particle optics (10 atoms, 512 k-points, 179 bands, k·p interpolation between the k-points, spin-polarised): 1.8 min on 16 vCPUs (AMD EPYC)."]}}